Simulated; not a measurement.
{"formula": "RbBaPaSe4", "space_group": "I4mm", "property": "relaxed structure and formation energy", "method": {"name": "r²SCAN+rVV10", "program": "dft", "known_error": "On compounds of Pa to Cm in our tests, with or without rVV10, it missed over 50 measured formation enthalpies by 0.07 to 0.08 eV per atom and 147 volumes by 2.2% on average. Its competing phases and elements may have used any of our builds. Put on one zero, their energies agreed within 0.13 meV per atom in nine of ten, but about one magnetic run in fifty ended in another state."}, "notes": ["A learned potential took the relaxation's first steps, and DFT finished it. No distortion of lower symmetry was looked for, except any that an order of spins or orbitals brings, so the crystal may be unstable against one.", "The values with spin–orbit coupling rest on a further run, with no atom moved. All the others leave it out. With Pa to Cm we haven't tested the coupling's effect on the formation energy against measurement, and it can differ much between functionals and between programs.", "The hull is built from a list of measured and predicted phases of these elements, in the same method. Most of those were relaxed by a learned potential and then loosely by DFT, which in a few left the potential's cell as it was.", "In our tests the cohesive energies of Th to Cm missed by up to 1 eV per atom.", "A label such as Se1 counts that element's sites, in the structure's order.", "The formation energy is relative to bcc Rb, bcc Ba, tetragonal Pa and trigonal Se.", "Our list of phases has no other structure of this formula, so none was compared.", "Few compounds of Pa have been made, so a missing competing phase is likelier than usual.", "Protactinium has no stable isotope, so this crystal is radioactive.", "The gap in r²SCAN+rVV10 is typically 20 to 30% too narrow, by our tests.", "With spin–orbit coupling a gap in r²SCAN+rVV10 is usually too narrow, so it needn't be nearer the real one than the gap without."], "values": {"formation_energy_eV_per_atom": -1.793, "energy_above_hull_meV_per_atom": 45, "cohesive_energy_eV_per_atom": 4.75, "band_gap_eV": 1.3, "gap_is_direct": true, "least_direct_gap_eV": 1.3, "density_g_per_cm3": 5.19, "volume_Å3_per_atom": 35.16, "magnetic_order": "none", "formation_energy_with_spin_orbit_eV_per_atom": -1.802, "band_gap_with_spin_orbit_eV": 1.05, "least_direct_gap_with_spin_orbit_eV": 1.05, "dimensions_of_bonding": 3, "is_polar": true, "nearest_neighbours_Å": {"Pa–Se": 2.68, "Ba–Se": 3.22, "Rb–Se": 3.27}, "neighbours": {"Rb": "9 Se (1 at 3.27, 4 at 3.66 and 4 at 3.88 Å)", "Ba": "9 Se (1 at 3.22, 4 at 3.52 and 4 at 3.87 Å)", "Pa": "6 Se (1 at 2.68, 1 at 2.72 and 4 at 2.73 Å) [PaSe₆ octahedron, angles 87 to 93°]", "Se1": "1 Pa at 2.68 Å, 1 Ba at 3.22 Å and 4 Rb at 3.88 Å", "Se2": "1 Pa at 2.72 Å, 1 Rb at 3.27 Å and 4 Ba at 3.87 Å", "Se3": "2 Pa at 2.73 Å (174° apart), 2 Ba at 3.52 Å and 2 Rb at 3.66 Å"}, "lowest_mixture_of_other_formulas": [{"formula": "Ba5Pa3Se12", "space_group": "P-62m", "share_of_atoms": 0.346, "formation_energy_eV_per_atom": -2.054, "structure_is_by_analogy": true}, {"formula": "RbPaSe3", "space_group": "Cmcm", "share_of_atoms": 0.325, "formation_energy_eV_per_atom": -1.597, "structure_is_from": "our own calculations"}, {"formula": "Rb3Ba2PaSe6", "space_group": "C2/m", "share_of_atoms": 0.312, "formation_energy_eV_per_atom": -1.881, "structure_is_from": "Alexandria"}, {"formula": "BaSe3", "space_group": "P-42_1m", "share_of_atoms": 0.017, "formation_energy_eV_per_atom": -1.266, "structure_is_from": "the Materials Project"}], "energy_above_that_mixture_meV_per_atom": 45}, "structure": {"cell": {"a": 5.454, "c": 16.551}, "sites": [["Rb", "2a", 0, 0, 0], ["Ba", "2a", 0, 0, 0.2815], ["Pa", "2a", 0, 0, 0.6382], ["Se", "2a", 0, 0, 0.4761], ["Se", "2a", 0, 0, 0.8025], ["Se", "4b", 0, 0.5, 0.1472]], "relaxed_in": "r²SCAN+rVV10", "before_relaxation": {"source": "a calculated one from the Alexandria database", "space_group": "I4mm", "cell": {"a": 5.517, "c": 16.723}, "sites": [["Rb", "2a", 0, 0, 0], ["Ba", "2a", 0, 0, 0.2819], ["Pa", "2a", 0, 0, 0.6395], ["Se", "2a", 0, 0, 0.4782], ["Se", "2a", 0, 0, 0.8026], ["Se", "4b", 0, 0.5, 0.1486]]}}, "notes_on_the_results": {"notes": ["Through its 9 Se, Ba shares faces with 4 Ba and 4 Pa, and corners with 4 Ba and 1 Pa. Through its 6 Se, Pa shares faces with 4 Ba, and corners with 1 Ba and 4 Pa (Pa–Se–Pa 174°). That count leaves out Rb.", "No moments survive from a start with parallel spins.", "The band gap is direct, at the zone-boundary point k = (0.5, 0.5, 0). Here k is in the reciprocal axes of the conventional cell."]}, "run_times": {"relaxation_and_ground_state": ["The learned potential PET-MAD, first guess at the structure, which DFT may not use (7 atoms): 12 s on 4 vCPUs (AMD EPYC).", "r²SCAN+rVV10 single point, 2 runs (7 atoms, 32 k-points): 9 s and 24 s (spin-polarised) on 4 vCPUs (Intel Xeon).", "r²SCAN+rVV10 relaxation (7 atoms, 32 k-points, 7 steps): 37 s on 4 vCPUs (Intel Xeon).", "r²SCAN+rVV10 relaxation (7 atoms, 147 k-points, 3 steps): 19 s on 16 vCPUs (Intel Xeon).", "r²SCAN+rVV10 single point with band energies, 2 runs (7 atoms, 36 k-points): 24 s (bands at 13 k-points) and 38 s (bands at 50 k-points) on 4 vCPUs (Intel Xeon).", "r²SCAN+rVV10+SOC single point with band energies (7 atoms, 32 k-points, bands at 8 k-points): 26 s on 4 vCPUs (Intel Xeon).", "r²SCAN+rVV10+SOC single point with band energies (7 atoms, 32 k-points, with a search for the band edges over many further k-points): 11 s on 16 vCPUs (AMD EPYC).", "Together these used 19 vCPU-minutes."]}}